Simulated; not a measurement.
{"formula": "V5Ru6In", "space_group": "Immm", "property": "orbital make-up of the electronic states", "method": {"name": "r²SCAN, with Löwdin's projections of the states", "program": "our DFT code", "known_error": "In our tests on 61 crystals, our DFT code and VASP agreed within 0.05 eV on a centre and 1 point on a share nine times in ten, but another choice of orbitals often changes a share by 10 to 60% of itself, and typically moves a centre by 0.1 eV, or by 0.3 for an early metal's d and 0.7 for a metal's p."}, "notes": ["Our DFT code projects the states on free atoms' orbitals, made orthogonal by Löwdin's method, and our own script averages over energy, so counts and shares are approximate.", "A shell's centre is the mean energy of the middle 80% of its filled states, over all its element's atoms, and its marks are the means around their 10% and 90% points. Its count includes its share of the bonds, so a formally empty shell has one too.", "Energies are from the Fermi level, and states are counted down to −12 eV, or −17 for V 3d, In 5s and In 5p. A shell may have gaps between its marks, so its centre is a mean and needn't be a level. Weight in a distant band can pull a mark far out, and the centre too.", "Densities of states are of both spins, and are converged to about 5%, except beside narrow peaks and in dips. Those at the Fermi level are averaged over about 0.1 eV, so beside a steep edge they take in its tail.", "The rest of the states lies in shells that aren't named, such as most elements' outer s, or in no orbital, as between the atoms. Most metals' empty p shells aren't projected on, so their neighbours' counts and shares take in part of that weight.", "These states are calculated without spin–orbit coupling, which would split In 5p.", "The remaining notes are on the crystal's structure and ground state.", "r²SCAN can give a metal moments that are too large, or that the real one lacks, and can choose the wrong order."], "values": {"filled_shells": {"V 3d": {"electrons_per_atom": 3.7, "centre_eV": -2.71, "lower_mark_eV": -4.8, "upper_mark_eV": -0.4}, "Ru 4d": {"electrons_per_atom": 7.3, "centre_eV": -3.31, "lower_mark_eV": -5.0, "upper_mark_eV": -1.5}, "In 5s": {"electrons_per_atom": 1.1, "centre_eV": -7.28, "lower_mark_eV": -8.8, "upper_mark_eV": -2.3}, "In 5p": {"electrons_per_atom": 2.4, "centre_eV": -3.93, "lower_mark_eV": -6.1, "upper_mark_eV": -1.1}}, "states_at_the_fermi_level_per_eV_per_atom": 0.85, "mean_states_per_eV_per_atom_in_ranges_from_the_fermi_level": {"−1.5 to 0 eV": 0.6, "−0.3 to 0 eV": 0.76, "0 to 0.3 eV": 0.93, "0 to 1.5 eV": 1.7}, "shares_at_the_fermi_level_percent": {"V 3d": 63, "Ru 4d": 32, "In 5p": 1, "the rest": 4}, "states_at_the_fermi_level_per_eV_per_atom_of_its_element": {"V 3d": 1.29, "Ru 4d": 0.54, "In 5s": 0.011, "In 5p": 0.12}}, "structure": {"cell": {"a": 4.266, "b": 6.112, "c": 12.827}, "sites": [["V", "2a", 0, 0, 0], ["V", "4i", 0, 0, 0.3342], ["V", "4j", 0.5, 0, 0.1691], ["Ru", "4h", 0, 0.2669, 0.5], ["Ru", "8l", 0, 0.2399, 0.1712], ["In", "2d", 0.5, 0, 0.5]], "relaxed_in": "r²SCAN", "starting_structure": "a calculated one from the Alexandria database"}, "ground_state": {"method": "r²SCAN", "program": "our DFT code", "energy_above_hull_meV_per_atom": 44, "magnetic_order": "ferromagnetic"}, "notes_on_the_results": {"notes": ["Within 1.5 eV of the Fermi level the density of states, per eV and atom and averaged over about 0.1 eV, is highest (2.21) at +0.85 eV. Within 1.5 eV of the Fermi level it is lowest (0.23) at −0.70 eV."]}, "run_times": {"this_property": ["Our DFT code, r²SCAN single point with density of states (12 atoms, 9×9×9 k-mesh, 16×16×16 k-mesh for the density of states, spin-polarised): 4.3 min on 16 vCPUs (Intel Xeon)."]}}